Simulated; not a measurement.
{"formula": "Cu2Te2Se5", "space_group": "C2/m", "property": "one free layer's structure and bands, and the energy to peel it off the crystal", "method": {"name": "r²SCAN+rVV10", "program": "dft", "known_error": "In our tests its exfoliation energies lay within the wide scatter of measurements for three crystals and 35% under the one measurement for a fourth, and of gapless layers only graphene has been compared, whose work function it put 0.3 eV too low."}, "notes": ["The layer's values leave out spin–orbit coupling.", "The layer was relaxed with about 14 Å of vacuum between its images, keeping its symmetry, and wasn't tested for distortions or unstable vibrations. Its cell is converged to about 0.3% by its stress, with any steps made between relaxations in fixed cells.", "The space group and the ground state are the bulk crystal's, as are the sizes of the errors in the later notes, though their warnings about the method hold for the layer too.", "The remaining notes are on the crystal's structure and ground state.", "r²SCAN+rVV10 puts Cu's and Ag's filled d levels too high, so such a compound's gap is typically 0.6 to 1.1 eV too narrow, and can close."], "caution": "Some of these results are doubtful; see the notes after them.", "structure": {"free_layer": {"layer_group_in_its_standard_setting": "p2/m11", "cell": {"a": 4.046, "b": 6.386, "gamma": 90.0}, "columns": ["element", "x", "y", "height_Å"], "atoms": [["Cu", 0.0, 0.1725, -2.253], ["Cu", 0.0, 0.8275, 2.253], ["Te", 0.5, 0.734, -1.425], ["Te", 0.5, 0.266, 1.425], ["Se", 0.5, 0.0233, -3.142], ["Se", 0.0, 0.5258, -2.689], ["Se", 0.0, 0.0, 0.0], ["Se", 0.0, 0.4742, 2.689], ["Se", 0.5, 0.9767, 3.142]], "relaxed_in": "r²SCAN+rVV10"}, "bulk_crystal": {"cell": {"a": 17.774, "b": 4.037, "c": 6.422, "beta": 99.38}, "sites": [["Cu", "4i", 0.1286, 0, 0.8849], ["Te", "4i", 0.4232, 0, 0.6913], ["Se", "2a", 0, 0, 0], ["Se", "4i", 0.1525, 0, 0.5424], ["Se", "4i", 0.324, 0, 0.9368]], "relaxed_in": "r²SCAN+rVV10", "starting_structure": "a calculated one from the Alexandria database"}}, "values": {"exfoliation_energy_meV_per_Å2": 21.9, "exfoliation_energy_meV_per_atom": 63, "exfoliation_energy_from_a_better_stacking_meV_per_Å2": 23.9, "layer_band_gap_eV": 0.0, "layer_states_at_fermi_level_per_eV_per_atom": 0.09, "layer_band_overlap_eV": 0.04, "layer_work_function_eV": 5.09, "layer_magnetic_order": "none", "layer_thickness_between_outermost_nuclei_Å": 6.28, "layer_strain_when_freed_percent": {"least": -0.6, "greatest": 0.2}, "layer_spacing_in_the_crystal_Å": 8.77, "shortest_contact_between_layers_Å": 3.43}, "ground_state": {"method": "r²SCAN+rVV10", "program": "dft", "energy_above_hull_meV_per_atom": 99, "magnetic_order": "none"}, "notes_on_the_results": {"notes": ["By an estimate from runs of rigid layers, the crystal would gain 1.9 meV/Å² by sliding its layers to another stacking.", "The layer's bands overlap only slightly, and the method makes gaps too narrow, so the real layer may have one.", "The shortest contact between the crystal's layers is Cu–Se, which may be partly a chemical bond, unlike those in the van der Waals crystals of our tests."]}, "run_times": {"this_property": ["r²SCAN+rVV10 single point, 40 runs (9 atoms): from 10 s (126 k-points, cell with vacuum) to 63 s (1,008 k-points) on 16 vCPUs (AMD EPYC), summing to 27 min.", "r²SCAN+rVV10 relaxation in a fixed cell, 4 runs (9 atoms, 126 k-points, cell with vacuum): from 22 s (5 steps) to 35 s (8 steps) on 16 vCPUs (AMD EPYC), summing to 1.7 min.", "r²SCAN+rVV10 single point with band energies, 3 runs (9 atoms, 126 k-points, cell with vacuum): from 12 s (bands at 26 k-points) to 26 s (bands at 120 k-points) on 16 vCPUs (AMD EPYC), summing to 56 s.", "Together these used 8.0 vCPU-hours."]}}